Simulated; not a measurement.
{"formula": "Zr4TcZn3", "space_group": "P4/mmm", "property": "optical response and colour of a metal", "method": {"name": "r²SCAN", "program": "dft", "known_error": "In our tests on 21 metals, its reflectance near 633 nm missed the measured one by 4 percentage points in the median, but by 19 to 28 in copper, TiN and AuAl₂, and in an earlier test by 38 in VN."}, "notes": ["The spectrum is that of independent particles, without local fields or spin–orbit coupling. The free electrons' damping isn't calculated, but taken as 0.1 eV. The transitions between bands are smeared by 0.1 eV, and their lifetimes, which would smooth peaks and dips, are left out.", "A reflectance is a flat surface's at normal incidence, and the colour is that of its mirror reflection in daylight. They and ε are means over polarisations. The film is free-standing and has that mean ε, and the sunlight is AM1.5G. The sphere is far smaller than the wavelength, and a value for a range is a mean over photon energy. The dip is the lowest clear local minimum from 390 to 750 nm, and its place is only rough.", "The lowest plasmon is taken as the first energy at which ε₁ rises through zero with an ε₂ under 2, or under 5 if that zero is sharp. The strongest peak of energy loss can lie far higher. Over 8 eV ε₁ often grazes zero, so the plasmon can be many eV wide, and another zero could have counted. Its energy hasn't been tested against measurement."], "values": {"unscreened_plasma_energy_of_free_electrons_eV": 3.0, "least_unscreened_plasma_energy_over_polarisations_eV": 2.02, "polarisation_of_plasmon_and_onset": "across c", "lowest_plasmon_eV": 15.45, "interband_onset_eV": null, "reflectance_percent": {"450 nm": 52, "550 nm": 55, "633 nm": 54, "650 nm": 53}, "permittivity_at_633_nm": {"ε1": 9.1, "ε2": 26}, "dip_in_reflectance": {"wavelength_nm": 420, "reflectance_percent": 49}, "interband_ε2": {"0.5 eV": 44, "0.75 eV": 32, "1 eV": 31, "1.25 eV": 26, "1.5 eV": 22, "2 eV": 26, "3 eV": 18, "5 eV": 8.9}, "colour_CIELAB": {"L*": 79, "a*": -1, "b*": 2, "C*": 3}, "sunlight_absorbed_by_an_opaque_piece_percent": 46, "daylight_through_a_10_nm_film_percent": 18, "width_of_hyperbolic_range_eV": 0.0, "absorption_of_a_small_sphere_in_water_um2_per_um3": {"400 to 700 nm": 11, "700 to 1350 nm": 4.5}, "mean_interband_ε2_from_800_to_2500_nm": 30}, "structure": {"cell": {"a": 3.336, "c": 13.123}, "sites": [["Zr", "2g", 0, 0, 0.1188], ["Zr", "2g", 0, 0, 0.3734], ["Tc", "1c", 0.5, 0.5, 0], ["Zn", "1d", 0.5, 0.5, 0.5], ["Zn", "2h", 0.5, 0.5, 0.248]], "relaxed_in": "r²SCAN", "starting_structure": "a calculated one from the Alexandria database"}, "ground_state": {"method": "r²SCAN", "program": "dft", "energy_above_hull_meV_per_atom": 1, "magnetic_order": "none"}, "notes_on_the_results": {"notes": ["The free electrons' plasma energy is 3.00 eV (3.4 across c and 2.0 along c). The plasmon is given for light polarised across c, where the crystal conducts best. That polarisation's ε₁ first rises through zero at 0.69 eV, but with an ε₂ of 33 that is too damped to count as a plasmon. The lowest zero that is sharp, or has little loss, is the plasmon at 15.45 eV.", "For light polarised across c, the ε₂ of the transitions between bands is already over 1 at 0.3 eV, the lowest energy that is looked at, so no onset is given. A clear window, in which it stays under 1 just above the plasmon, is looked for only where the plasmon lies under 5 eV.", "At 633 nm, depending on the polarisation, it reflects 55% across c and 51% along c, a contrast of 4 points.", "The absorption of a small sphere of it in water has no strong, clear peak between 0.5 and 5 eV, but rises to 61 μm² per μm³ by 5 eV. The sphere's plasmon needs ε₁ near −3.5 and a small ε₂.", "From 0.3 eV, the lowest energy that is looked at, to 0.68 eV, ε₁ is negative for one polarisation and positive for another, and that is the widest of several such stretches. But to count as hyperbolic it has to be larger in size than ε₂ in both, and no such range is 0.05 eV wide. Within that stretch it comes nearest at 0.42 eV, where ε is −29 + 56i across c and 24 + 60i along c."]}, "run_times": {"this_property": ["r²SCAN single point with independent-particle optics (8 atoms, 392 k-points, 119 bands, k·p interpolation between the k-points): 2.0 min on 4 vCPUs (Intel Xeon)."]}}